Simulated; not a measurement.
{"formula": "Sb2S3", "space_group": "Pnma", "property": "the optical frequencies, with the atoms that move in each", "method": {"name": "lattice dynamics at Γ, starting from the crystal as relaxed in PBEsol", "program": "our DFT code", "run_in": "PBEsol", "as_run": ["Our DFT code calculated the vibrations at Γ by perturbation theory in PBEsol, for the relaxed crystal."], "in_general": "The harmonic frequencies at the zone centre of the primitive cell are calculated in the ground state's own method and magnetic order, for a metal or an insulator. They leave out the longitudinal shift, anharmonicity and the rest of the zone, so they can't show that a crystal is stable. Against 15 or more crystals' measurements, r²SCAN's and HSE06's highest frequency was typically 2 or 3% off, more if soft. Our DFT code gives the force constants, or VASP the forces on displaced atoms, from which our own scripts take them. The scripts impose the crystal's symmetry and the acoustic sum rule, and find the modes."}, "notes": ["Our DFT code calculated the vibrations at Γ by perturbation theory in PBEsol, for the relaxed crystal."], "structure": {"cell": {"a": 11.289, "b": 3.83, "c": 10.924}, "sites": [["Sb", "4c", 0.0247, 0.25, 0.1739], ["Sb", "4c", 0.3474, 0.25, 0.9675], ["S", "4c", 0.0484, 0.25, 0.6266], ["S", "4c", 0.2096, 0.25, 0.3086], ["S", "4c", 0.3744, 0.25, 0.5577]], "relaxed_in": "PBEsol", "starting_structure": "a measured one from the Crystallography Open Database"}, "values": {"lowest_optical_vibration_at_Γ_in_cm⁻¹": 24, "highest_vibration_at_Γ_without_the_longitudinal_shift_in_cm⁻¹": 324}, "notes_on_the_results": {"notes": ["Optical vibrations at Γ in cm⁻¹, each with the element that has the largest share of its kinetic energy: 24 (80% Sb), 34 (79% Sb), 43 (97% Sb), 45 (86% Sb), 46 (96% Sb), 47 (76% Sb), 51 (89% Sb), 56 (91% Sb), 58 (91% Sb), 64 (90% Sb), 64 (90% Sb), 65 (75% Sb), 73 (81% Sb), 74 (84% Sb), 80 (57% Sb), 87 (56% Sb), 92 (79% Sb), 100 (84% Sb), 112 (82% Sb), 119 (72% S), 121 (89% Sb), 124 (55% S), 127 (84% Sb), 130 (68% S), 132 (81% S), 159 (97% S), 160 (96% S), 184 (98% S), 190 (96% S), 193 (99% S), 193 (96% S), 199 (93% S), 200 (87% S), 203 (86% S), 204 (94% S), 204 (97% S), 207 (99% S), 219 (93% S), 221 (91% S), 227 (95% S), 229 (95% S), 241 (83% S), 244 (87% S), 251 (86% S), 252 (82% S), 252 (87% S), 258 (89% S), 264 (84% S), 280 (83% S), 282 (93% S), 286 (88% S), 294 (88% S), 296 (85% S), 296 (85% S), 297 (84% S), 309 (79% S), 324 (80% S). In a polar crystal these are the transverse frequencies.", "Each element's frequency in cm⁻¹, if one of its atoms moved in every primitive cell, all in step, with the other atoms held, as a root mean square over sites and directions: Sb 119 and S 219. That leaves out the forces between an atom and its own copies, the nearest 3.8 Å away, so an atom that moved alone could be far faster. The root mean square of all the frequencies at Γ, with the three acoustic ones as zero, is 185 cm⁻¹."]}, "run_times": {"this_calculation": ["Our DFT code, PBEsol DFPT Γ-point phonons with their ground state, 2 runs (20 atoms): 11 min (48 k-points) and 28 min (216 k-points) on 16 vCPUs (Intel Xeon)."]}}